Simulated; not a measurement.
{"formula": "MgAu2F8", "space_group": "P2_1/c", "property": "doping limits", "method": {"name": "r²SCAN supercells of the charged native defects, at one k-point, corrected for their size, and set against HSE06's band edges", "program": "VASP 6.6.1, with our DFT code for the band edges and the permittivity, and pydefect 0.10.1 for the correction", "known_error": "Where two crystals' limits differed by 0.75 eV or more, the one with the lower value had reached the higher measured carrier density in 26 of 26 p-type pairs, mostly against three oxides, and 36 of 47 n-type ones, and in wide gaps the limits can be too hopeful by 0.7 eV or more."}, "notes": ["The limits are from vacancies of Mg, Au and F; the vacancy of a whole AuF₄ ion; interstitial Mg, Au and F; the antisites F on Mg, F on Au, Mg on F, Au on F, Au on Mg and Mg on Au. Of the sites of F, only three were calculated. Net charges are in brackets, with any spin. With its electrons paired, each is taken at its usual charges, or, if it has none, at growing charges of both signs, up to one that is too great for it, and beyond 4 only as far as its ions' full charges lead. Unpaired electrons are tried where one of those states has a level for them. A listed state needn't be the defect's stable one anywhere in the gap, and at a high charge may include carriers that the host traps beside it. No molecular ion was calculated as an interstitial. The supercell has 88 atoms, and its images lie 11.1 Å apart. There, at one mean-value k-point, away from Γ, VASP relaxed 115 defect structures with PBEsol, and then, with r²SCAN, each defect's best at each charge that it held. A relaxation stops, often at its first step in the second functional, once it is predicted to gain under 4 meV more in the first or 8 meV in the second, and that gain is counted. One that runs out of steps may have up to 50 meV left. The size correction (after Kumagai and Oba) uses a static permittivity of 3.8 to 4.9 by axis.", "A limit is the Fermi level at which the first of these native defects costs nothing, and says nothing of whether a dopant dissolves or is shallow. The growth may be as rich in F as the element is at 0 K, and isn't limited by the hot gas.", "The remaining notes are on the crystal's structure and ground state.", "In our tests on compounds of Rh, Ir, Pd, Pt or Au with oxygen or a halogen, the gap in r²SCAN was typically 30 to 50% narrower than HSE06's, which may itself be too wide.", "With spin–orbit coupling a gap in r²SCAN is usually too narrow, so it needn't be nearer the real one than the gap without."], "caution": "Some of these results are doubtful; see the notes after them.", "values": {"host_band_gap_eV": 4.18, "p_type_limit_above_valence_band_eV": -0.25, "n_type_limit_below_conduction_band_eV": null, "growth_for_these_limits": "the best for each doping", "are_only_lower_bounds": true}, "structure": {"cell": {"a": 5.494, "b": 5.543, "c": 10.694, "beta": 109.55}, "sites": [["Mg", "2a", 0, 0, 0], ["Au", "4e", 0.3715, 0.206, 0.3363], ["F", "4e", 0.0739, 0.0986, 0.19], ["F", "4e", 0.1671, 0.2109, 0.4553], ["F", "4e", 0.3251, 0.6866, 0.521], ["F", "4e", 0.4287, 0.6974, 0.2788]], "relaxed_in": "r²SCAN", "starting_structure": "a measured one from the Crystallography Open Database"}, "ground_state": {"method": "r²SCAN", "program": "our DFT code", "energy_above_hull_meV_per_atom": 0, "magnetic_order": "none"}, "notes_on_the_results": {"notes": ["Aligned by the mean electrostatic potential, HSE06's valence-band top lies 1.04 eV below r²SCAN's, and its conduction-band bottom 0.67 eV above r²SCAN's, whose gap is 2.47 eV with the supercell's settings. These values leave out spin–orbit coupling, which narrows the ground state's gap by 0.14 eV. In compounds of Au, HSE06's gap may err either way, and the limits with it, which we haven't checked. The chemical potentials are bounded by the crystal's competing phases, calculated in our DFT code with r²SCAN at 0 K. Any lower form of its own formula is ignored.", "p-type limit: −0.25 eV, counted from the valence-band top into the gap, and so inside the band. Only with the Fermi level there would Au on Mg (+, spin 1) and interstitial F (+) cost nothing. In a gap this wide, the error in that edge leaves it open whether p-type doping is hindered. This is in the growth that favours p-type doping most, with chemical potentials, counted from the elements at 0 K, of −10.03 eV for Mg, −2.59 eV for Au and −0.74 eV for F, in equilibrium with solid MgF₂ from the Materials Project.", "In that growth, with the Fermi level at the valence-band top, the formation energies, in the order in which the donors would pin it, are 0.25 eV for Au on Mg (+, spin 1), 0.25 eV for interstitial F (+), 0.85 eV for interstitial Mg (2+), 0.47 eV for the AuF₄ vacancy (+), 0.50 eV for the F vacancy (+), 2.39 eV for Mg on F (3+), 2.63 eV for Mg on F (2+, spin 1/2), 3.09 eV for Au on F (2+), 2.47 eV for interstitial Au (+), 2.52 eV for interstitial Mg (+, spin 1/2), 3.31 eV for Au on F (+, spin 1/2) and 5.48 eV for Mg on F (+). Au on Mg (+, spin 1) has 6 F at 2.13 to 2.17 Å, where Mg had 6 F at 1.98 to 2.01 Å.", "n-type limit: not settled, since a calculation gave no energy for the Au vacancy (3−) and Mg on Au (−), which might pin first. The structures that did settle put it at 0.17 eV or more, counted from the conduction-band bottom into the gap. With the Fermi level at that value, the Mg vacancy (2−) and Au on Mg (−) cost nothing. This is with chemical potentials, counted from the elements at 0 K, of −8.33 eV for Mg, −0.04 eV for Au and −1.59 eV for F, in equilibrium with solid MgF₂ from the Materials Project.", "In that growth, with the Fermi level at the conduction-band bottom, the formation energies, in the order in which the acceptors would pin it, are −0.34 eV for the Mg vacancy (2−), −0.17 eV for Au on Mg (−), 0.59 eV for the F vacancy (−), 0.61 eV for interstitial F (−), 2.10 eV for F on Mg (2−, spin 1/2), 1.29 eV for the Mg vacancy (−, spin 1/2), 3.40 eV for Au on F (2−, spin 1), 3.77 eV for Mg on F (2−, spin 3/2), 5.00 eV for F on Au (2−), 2.68 eV for Au on F (−, spin 1/2), 3.41 eV for F on Mg (−, spin 1), 4.39 eV for Mg on F (−) and 5.90 eV for F on Au (−, spin 1/2). Where a defect costs more at a greater charge, by these energies it never takes that charge with the Fermi level in the gap. For Mg on F (3−) there is only a rough estimate from PBEsol, by which it would pin the Fermi level later. Around the Mg vacancy (2−), its 6 nearest F (at first 1.98 to 2.01 Å away) move about 0.3 Å outwards.", "Interstitial Au (3+), interstitial Au (2+), F on Mg (+), F on Au (2+), F on Au (+), Au on F (4+), Au on F (3+) and Au on Mg (2+) are left out, since each doesn't hold that charge here, and takes electrons from the valence band or from distant atoms. Au on F (4−) and Au on F (3−) are left out, since each doesn't hold that charge here, and gives electrons to the conduction band or to distant atoms. F on Mg (3−) and F on Au (4−) are left out, since each gave no energy, so a limit may in truth lie deeper in the gap. Whether a defect holds a charge was tested only in PBEsol or r²SCAN, so a state that is left out might be held with the Fermi level between r²SCAN's band edge and HSE06's. The p-type limit lies beyond r²SCAN's own band edge, so such a state could pin the Fermi level sooner. One of the runs for each of Mg on F (+), Mg on F (−), Mg on F (3−), Mg on F (2−, spin 3/2), Au on F (2−, spin 1) and Au on F (4−) gave no usable energy, so a cheaper form may have been missed. A hole or an electron in a wide orbital that is made of a band's own states is taken to move with that band's edge from r²SCAN to HSE06. The formation energies above include that change, which is 1.34 eV for Au on F (2−, spin 1) and 0.67 eV for Au on F (−, spin 1/2).", "A self-trapped hole in the perfect crystal, which isn't counted here, costs nothing with the Fermi level 0.66 eV above the valence-band top, so by this method it pins the Fermi level there first.", "The remaining notes are on the crystal's structure and ground state.", "Learned potentials relaxed some other structures of this formula and put them higher, and DFT didn't calculate them, so one may still be lower."]}, "run_times": {"this_property": ["Our DFT code, r²SCAN single point (22 atoms, 36 k-points): 12 s on 4 vCPUs (AMD EPYC).", "Our DFT code, HSE06 single point with band energies (22 atoms, 36 k-points, bands at 4 k-points): 2.1 min on 16 vCPUs (AMD EPYC).", "Our DFT code, r²SCAN single point with band energies (22 atoms, 72 k-points, bands at 4 k-points): 19 s on 4 vCPUs (AMD EPYC).", "Our DFT code, r²SCAN DFPT Γ-point phonons, permittivity and Born charges with their ground state (22 atoms, 48 k-points, further k-points of its own for the field's response): 86 s on 16 vCPUs (AMD EPYC).", "pydefect, finite-size charge corrections, 122 runs: 2 to 5 s each on 4 vCPUs, summing to 4.5 min.", "Its runs, timed or not, include those on the perfect crystal, and any on an element, but not those behind its hull of competing phases."]}}